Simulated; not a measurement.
{"formula": "PbAl3(BO3)4", "space_group": "R32", "property": "plasma frequency and Fermi velocity", "method": {"name": "r²SCAN", "program": "The DFT code and BoltzTraP2 26.3.1", "known_error": "In our tests on 28 metals, its plasma frequencies missed the measured ones by 13% in the median and were mostly too high, most of all in the magnets Fe and FeSn, at 1.7 and 2.6 times the measured."}, "notes": ["BoltzTraP2 interpolated the bands from 146 irreducible k-points. The sums over the Fermi surface are at 300 K, without spin–orbit coupling. The plasma frequency is Drude's, unscreened. All electrons are taken to have one mean free path λ, which isn't calculated. Correlations that make electrons heavier are left out.", "These are the figures of the magnetic order that is given, and can change much with that order.", "The remaining notes are on the crystal's structure and ground state.", "Without a U, r²SCAN can turn an insulating oxide or halide with moments into a metal.", "r²SCAN can give a metal moments that are too large, or that the real one lacks, and can choose the wrong order."], "caution": "The crystal's structure or ground state is in some doubt; see the notes after the results.", "values": {"plasma_frequency_eV": 1.16, "rms_fermi_velocity_1e5_m_per_s": 2.03, "resistivity_times_mean_free_path_1e-16_ohm_m2": 85.7, "lowest_plasma_frequency_eV": 1.11, "highest_plasma_frequency_eV": 1.18, "resistivity_times_mean_free_path_along_best_axis_1e-16_ohm_m2": 83.6, "resistivity_times_mean_free_path_along_worst_axis_1e-16_ohm_m2": 86.7, "spin_polarisation_of_current_percent": -35}, "structure": {"cell": {"a": 9.355, "c": 7.242}, "sites": [["Pb", "3a", 0, 0, 0], ["Al", "9d", 0.5578, 0, 0], ["B", "3b", 0, 0, 0.5], ["B", "9e", 0.4435, 0, 0.5], ["O", "9e", 0.5907, 0, 0.5], ["O", "9e", 0.8517, 0, 0.5], ["O", "18f", 0.0344, 0.2224, 0.1906]], "relaxed_in": "r²SCAN", "starting_structure": "a calculated one from the Alexandria database"}, "ground_state": {"method": "r²SCAN", "program": "dft", "energy_above_hull_meV_per_atom": 21, "magnetic_order": "ferromagnetic", "kind_of_order_is_decided_in_this_method": false}, "notes_on_the_results": {"notes": ["The plasma frequency is 1.18 eV in the ab plane and 1.11 along c, with a root mean square of 1.16.", "The resistivity times λ is 86.7 × 10⁻¹⁶ Ω m² in the ab plane and 83.6 along c, with a harmonic mean of 85.7.", "The mean plasma frequency is 0.66 eV for the majority spin and 0.95 eV for the minority spin, which add in squares. In these sums the two spins have 0.09 and 0.03 states per eV and atom, with root-mean-square velocities of 1.32 and 3.47 × 10⁵ m/s. With one relaxation time, the current's spin polarisation is 35%, in favour of the minority spin.", "The remaining notes are on the crystal's structure and ground state.", "The magnetic order is undecided, since no order with opposed spins was tried.", "The ground state's Fermi level lies about 0.6 eV below a gap of about 5.0 eV, with 1 hole between them for every 20 atoms.", "By the formula's charges, its Pb has a partly filled s shell, so in the real crystal those ions may split into two valences, and have no moments. In our tests the lowest forms of BaBiO₃, SrBiO₃ and BiO₂ had two Bi sites and no moments."]}, "run_times": {"this_property": ["r²SCAN single point with band energies, 3 runs (20 atoms, 540 k-points, spin-polarised): from 41 s (bands at 55 k-points) to 83 s (bands at 320 k-points) on 16 vCPUs (Intel Xeon), summing to 2.8 min.", "BoltzTraP2, band interpolation and Boltzmann transport, 2 runs (20 atoms, 2 bands): 3 s (55 irreducible k-points) and 3 s (146 irreducible k-points) on 4 vCPUs (AMD EPYC).", "Together these used 44 vCPU-minutes."]}}